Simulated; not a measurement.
{"formula": "LaCuO2", "space_group": "R-3m", "property": "surface energy and band edges", "of": {"face": "(1 1 -2 0)", "termination": "LaCuO2, with LaCuO2 at 1.93 Å beneath it as cut"}, "method": {"name": "r²SCAN on a slab, with HSE06 for the band edges that are marked so", "program": "dft", "known_error": "In our tests on ten faces, ionisation energies were on average 0.4 eV off in HSE06 and 0.8 in r²SCAN, and up to 1.1 and 1.7 too low (MgO), and seven faces' affinities 0.3 and 0.4 eV off on average, and up to 0.9 and 1.2; the surface energy is untested."}, "notes": ["The band edges are the crystal's own, and leave out the face's states in the gap.", "The cut breaks 10.6 La–O (2.45 Å) bonds per nm², for the two new faces together.", "The slab is bare and stoichiometric. A learned potential (PET-OMat) chose its cut and starting positions, from which r²SCAN relaxed it, with its middle held. A reconstruction may have been missed.", "The remaining notes are on the crystal's structure and ground state.", "r²SCAN binds monovalent Cu in oxides too weakly against divalent Cu and the metal, by about 0.1 eV for each Cu atom in our test against measurement. So it makes Cu₂O unstable against CuO and Cu, though the real one is stable.", "r²SCAN puts Cu's and Ag's filled d levels too high, so such a compound's gap is typically 0.8 to 1.5 eV too narrow, and can close."], "structure": {"cell": {"a": 3.852, "c": 16.89}, "sites": [["La", "3a", 0, 0, 0], ["Cu", "3b", 0, 0, 0.5], ["O", "6c", 0, 0, 0.3937]], "relaxed_in": "r²SCAN", "starting_structure": "a measured one from the Crystallography Open Database", "slab": {"atoms": 40, "thickness_A": 19.3, "surface_cell": {"a": 6.05, "b": 6.67, "gamma": 111.6}}}, "values": {"surface_energy_J_per_m2": 0.84, "ionisation_energy_eV": 3.93, "electron_affinity_eV": 1.19, "ionisation_energy_hse06_eV": 4.73, "electron_affinity_hse06_eV": 0.86, "gap_at_face_eV": 2.22, "filled_surface_states_above_valence_top_eV": 0.4, "empty_surface_states_below_conduction_bottom_eV": 0.11, "tensile_surface_stress_averaged_over_directions_N_per_m": -0.3, "outer_atoms_move_out_from_slab_middle_A": {"La": -0.15, "Cu": -0.22, "O": -0.19}}, "ground_state": {"method": "r²SCAN", "program": "dft", "energy_above_hull_meV_per_atom": 19, "magnetic_order": "none"}, "run_times": {"this_property": ["The learned potential PET-OMat, first guess at the structure, which DFT may not use (4 atoms): 11 s on 4 vCPUs (AMD EPYC).", "The learned potential PET-OMat, screening and relaxations of candidate slabs, 3 runs (at most 128 atoms): from 30 s (1 face) to 2.8 min (12 faces) on 16 vCPUs, summing to 4.9 min.", "r²SCAN relaxation in a fixed cell, 6 runs (cell with vacuum): from 25 s (20 atoms, 15 k-points, 4 steps) to 18 min (88 atoms, 6 k-points, 5 steps) on 16 vCPUs (AMD EPYC), summing to 25 min.", "r²SCAN single point, 7 runs: from 2 s (4 atoms, 156 k-points) to 28 s (28 atoms, 12 k-points, cell with vacuum) on 4 vCPUs (AMD EPYC), summing to 81 s.", "r²SCAN single point, 5 runs (cell with vacuum): from 31 s (28 atoms, 24 k-points) to 2.4 min (88 atoms, 6 k-points) on 16 vCPUs (AMD EPYC), summing to 5.4 min.", "r²SCAN single point with band energies, 3 runs (cell with vacuum): from 35 s (28 atoms, 24 k-points, bands at 26 k-points) to 9.7 min (88 atoms, 6 k-points, bands at 17 k-points) on 16 vCPUs, summing to 12 min.", "r²SCAN single point with band energies, 2 runs (4 atoms, bands at 1 k-point): 1 s (108 k-points) and 2 s (196 k-points) on 4 vCPUs (AMD EPYC).", "HSE06 single point with band energies (4 atoms, 196 k-points, bands at 1 k-point): 13 s on 16 vCPUs (AMD EPYC).", "HSE06 single point, 2 runs (cell with vacuum): 3.1 min (20 atoms, 8 k-points) and 3.9 min (28 atoms, 4 k-points) on 16 vCPUs.", "HSE06 single point (56 atoms, 4 k-points, cell with vacuum): 70 min on 32 vCPUs (Intel Xeon).", "Together these used 52 vCPU-hours.", "These runs were for 3 cuts of its faces together."]}}